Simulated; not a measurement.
{"formula": "Cs2BaPbF6", "space_group": "Fm-3m", "property": "effective masses", "method": {"name": "r²SCAN without spin–orbit coupling or phonons, as the bare bands' conductivity masses, averaged over each edge's carriers at 300 K", "program": "The DFT code and BoltzTraP2 26.3.1", "known_error": "Without spin–orbit coupling, masses in compounds of Tl, Pb, Bi, Po or At can be far off, and in our tests on two lead chalcogenides were about four times the measured ones or more."}, "notes": ["The distance to the next band is the least at one k-point, among the states within 0.1 eV of the edge.", "Spin–orbit coupling on its heavy atoms can change the masses markedly.", "Coordinates of k are in the reciprocal axes of the conventional cell.", "The remaining notes are on the crystal's structure and ground state.", "Without spin–orbit coupling, the gap in r²SCAN of a halide of Tl or Pb is typically about 10% too narrow.", "With spin–orbit coupling a gap in r²SCAN is usually too narrow, so it needn't be nearer the real one than the gap without."], "structure": {"cell": {"a": 9.891}, "sites": [["Cs", "8c", 0.25, 0.25, 0.25], ["Ba", "4a", 0, 0, 0], ["Pb", "4b", 0.5, 0.5, 0.5], ["F", "24e", 0.2555, 0, 0]], "relaxed_in": "r²SCAN", "starting_structure": "a calculated one from the Alexandria database"}, "values": {"electron_mass_mₑ": 0.94, "electron_density_of_states_mass_mₑ": 2.8, "effective_density_of_conduction_states_at_300_K_per_cm3": 1.2e+20, "conduction_bottom_at": "near k = (0.44, 0, 0)", "distance_to_the_next_conduction_band_eV": 0.52, "hole_mass_mₑ": 1.2, "hole_density_of_states_mass_mₑ": 2.7, "effective_density_of_valence_states_at_300_K_per_cm3": 1.1e+20, "valence_top_at": "L", "distance_to_the_next_valence_band_eV": 2.08}, "ground_state": {"method": "r²SCAN", "program": "dft", "energy_above_hull_meV_per_atom": 56, "magnetic_order": "none"}, "run_times": {"this_property": ["r²SCAN single point with band energies, 3 runs (10 atoms, 4×4×4 k-mesh): from 10 s (bands at 16 k-points) to 16 s (bands at 92 k-points) on 4 vCPUs (Intel Xeon), summing to 37 s.", "r²SCAN single point with band energies, 3 runs (10 atoms, 4×4×4 k-mesh): from 9 s to 14 s (both of those: bands at 320 k-points) on 16 vCPUs (Intel Xeon), summing to 37 s.", "BoltzTraP2, band interpolation and Boltzmann transport (10 atoms, 2 bands, 248 irreducible k-points): 4 s on 4 vCPUs (Intel Xeon).", "Together these used 13 vCPU-minutes."]}}